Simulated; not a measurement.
{"formula": "WAlB", "space_group": "Cmcm", "property": "phonon-limited electrical resistivity", "method": {"name": "Harmonic phonons and their coupling to the electrons by linear response in PBEsol, with spin–orbit coupling, and then the Boltzmann equation, whose result our own script scales to the converged plasma energy", "program": "dft", "known_error": "In our tests on 16 heavy metals it gave 0.6 to 1.3 times the measured resistivities, and typically 0.85 times."}, "notes": ["The mesh of phonons stands for a supercell 12 Å wide. The electrons' smearing of 0.4 eV, with which the phonons were calculated, can hide a weak charge-density wave. For the sums over the Fermi surface, the phonons and their coupling were interpolated onto a much denser mesh.", "The resistivity that is given without an axis is the inverse of the conductivity's mean over directions, the mean free path is a mean too, and the plasma energy a root mean square.", "In our tests on 19 superconductors, which were without spin–orbit coupling, λ in PBEsol missed the value inferred from experiment by a factor of 1.4 on average.", "It's in PBEsol since we don't run r²SCAN's linear response with spin–orbit coupling."], "caution": "Some of these results are doubtful; see the notes after them.", "structure": {"cell": {"a": 3.203, "b": 13.916, "c": 3.105}, "sites": [["W", "4c", 0, 0.0902, 0.25], ["Al", "4c", 0, 0.3001, 0.25], ["B", "4c", 0, 0.4655, 0.25]], "relaxed_in": "r²SCAN", "starting_structure": "a calculated one from the Materials Project"}, "values": {"resistivity_300K_microohm_cm": 24, "resistivity_by_axis_300K_microohm_cm": {"a": 14, "b": 67, "c": 25}, "resistivity_rise_300K_percent_per_K": 0.41, "resistivity_77K_microohm_cm": 3.0, "resistivity_of_8nm_wire_along_best_of_three_axes_300K_microohm_cm": 28, "current_weighted_mean_free_path_300K_nm": 12, "drude_lifetime_300K_fs": 20, "electronic_thermal_conductivity_by_wiedemann_franz_300K_W_per_m_K": 31, "plasma_energy_eV": 3.2, "plasma_energy_by_axis_eV": {"a": 4.1, "b": 2.0, "c": 3.1}, "root_mean_square_fermi_speed_1e6_m_per_s": 0.49, "states_of_both_spins_at_fermi_level_per_eV_per_atom": 0.19, "electron_phonon_coupling_lambda": 0.25, "transport_electron_phonon_coupling": 0.25, "phonon_energy_below_which_half_of_the_transport_coupling_lies_meV": 20, "phonon_energy_below_which_half_of_the_resistivity_at_77K_lies_meV": 16}, "ground_state": {"method": "r²SCAN", "program": "dft", "energy_above_hull_meV_per_atom": 0, "magnetic_order": "none"}, "notes_on_the_results": {"notes": ["The values aren't for the structure given, but for the one to which it relaxes again in PBEsol without spin–orbit coupling, where its volume is 0.4% smaller.", "In μΩ cm, the resistivity is 1207 times the transport coupling, λ_tr, over the square of the plasma energy in eV, times 0.87 for how fully 300 K excites the phonons, and times 0.94 for the rest: the current favours the states that scatter least, and the bands change within kT of the Fermi level. The rise with temperature and the value at 77 K are by Ziman's formula, which at 77 K lay 10 to 80% above the full Boltzmann equation in our tests.", "The wire is a square one along a, the best of three directions at right angles, whose walls scatter every electron diffusely. Wires in other directions may differ: in our two tests on cubic metals, they gave up to 7% more in NiAl, and about twice as much in ReO₃.", "The mean free path isn't scaled to the converged plasma energy, and its convergence with the mesh for the Fermi surface wasn't checked. With an eighth of the points on the mesh for the Fermi surface, the resistivity comes out 6% higher, and changes by up to 7% along single directions, and the wire's differs by 4%. That is usually mostly the coarser mesh's own error, and no error bar. The full mesh's density of states is within 3% of the converged one. The phonons' own mesh wasn't refined. At q = (0, 1, 0), q = (0, 1, 0.5), q = (0.5, 0.5, 0) and q = (0.5, 0.5, 0.5) in the reciprocal axes of the cell that is given, where a distortion would double the primitive cell, the phonons are merely interpolated, so an instability there could be missed."]}, "run_times": {"this_property": ["PBEsol single point, 2 runs (6 atoms): 5 s (128 k-points) and 5 s (1,404 k-points) on 4 vCPUs.", "PBEsol relaxation (6 atoms, 540 k-points, 6 steps): 25 s on 4 vCPUs (Intel Xeon Platinum 8259CL).", "PBEsol+SOC DFPT electron–phonon coupling with its ground state, Boltzmann resistivity and Eliashberg equations (6 atoms, 540 k-points, 20-point q-mesh, 10,240-point fine k- and q-mesh): 1.8 h on 60 vCPUs (AMD EPYC).", "Together these used 109 vCPU-hours."]}}